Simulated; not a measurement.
{"fragment": "CH3N(CH2)CHCH(O)N(CH3)CH3", "formula": "C6H13N2O", "face": "Co(0001)", "about": "Part of a network of reactions for the thermal atomic layer deposition of Co on itself. The slab was cut from the crystal at rev-vdW-DF2's lattice (a = 2.478, c = 4.003 Å), and is 6.0 Å thick, with its lowest 50% of atoms held. It's a magnet in rev-vdW-DF2, with up to 1.7 μB on an atom, and the learned potentials that proposed its structures take no spin. In rev-vdW-DF2's tests of this slab with Cl, CO and an adatom, a finer k-mesh than the energies' moved an energy of adsorption by up to 0.02 eV (1.2%), a wider cell (where the site was the same) by 0.01 eV (0.7%), and more held layers by 0.02 eV (0.9%), where the percentages are of those energies' mean size. r²SCAN+rVV10 makes the clean slab a stronger magnet than rev-vdW-DF2 does (1.80 μB an atom against 1.67), and can stand apart on it: counted from CH₄ and H₂, it puts a C atom 0.67 eV higher, against at most 0.13 on the pure metals without spin.", "method": "Plane-wave PAW DFT. rev-vdW-DF2 made the structures and vibrations, from starts that learned potentials proposed, and r²SCAN+rVV10, optB88-vdW and RPBE are single points on those structures. optB88-vdW is close kin to rev-vdW-DF2, so their agreement shows little, and RPBE has no dispersion, so it binds large fragments too weakly. A star marks what is adsorbed. Each fragment is alone in its cell on a clean face, where a film that grows is crowded and rough. Energies are electronic, with no zero-point energy unless they say so. The slab is Co64, with its lowest 32 atoms held, in a cell of 0.85 nm² by 22.5 Å, with a dipole correction. Its k-mesh is 2×2 shifted for structures and 3×3 shifted for energies, which are extrapolated from a Gaussian smearing of 0.2 eV. Each energy had a search for lower electronic states. rev-vdW-DF2's also tested for a magnet, and the other methods have spin only where it found one. Free molecules and solids were relaxed in rev-vdW-DF2 too, in cells and meshes of their own, and each method has one cutoff for them and the slab. Atoms count as bonded within 1.22 times the sum of their covalent radii plus 0.1 Å, and hollows of different stacking aren't told apart. Wavenumbers are with the slab held still, so by the reduced mass the stretch of a bond to one of its atoms is too low, by up to about half where that atom is much the lighter.", "search": "The learned potential PET-MAD relaxed 112 starts, which were made by docking it at random sites. It then tried 96 changes to the lowest. Another learned potential relaxed 144 more starts. DFT relaxed 4 of the proposed structures.", "known_errors": ["Against 9 binding energies of H, O and small molecules on Ru, Rh and Ir, derived from measurements, the mean absolute error was 0.33 eV (29% of the mean size) in rev-vdW-DF2, 0.49 (43%) in r²SCAN+rVV10, 0.33 (29%) in optB88-vdW and 0.29 (25%) in RPBE. In rev-vdW-DF2, all of them were too strong. RPBE's error is mostly that of NH₃ and two alkanes, which it binds too weakly or not at all. In rev-vdW-DF2, 7 differences between them of over 0.2 eV (0.61 on average) were 25% off, and 100% had the right sign. So rev-vdW-DF2 missed our pass mark (0.2 eV and 25%, with differences under 50% off and 85% right in sign). Trends between faces are barely tested. No measured case had a halogen, a precursor or a large ligand, or was on Mo or a compound.", "A random 75 early fragments were searched again, about three times as hard and from another seed. In rev-vdW-DF2 that found a state over 0.1 eV lower (3% of a mean formation energy) in 6 of them, by at most 0.8 eV. The larger ones among them had had about 50 to 65 starts on PET-MAD, where later ones have 112."], "first_starts_that_became_something_else_on_PET-MAD": {"CH3N(CH2)CHC(O)N(CH3)CH3* + H*": 15, "CH3N(CH2)CHCHN(CH3)CH3* + O*": 4, "CH3N(CH2)CHCHO* + N(CH3)2*": 3, "CH3N(CH3)CHO* + CH3N(CH)CH2*": 2, "others": 6}, "formation_energy_eV": {"reaction": "6 CH4(g) + 2 NH3(g) + H2O(g) → CH3N(CH2)CHCH(O)N(CH3)CH3* + 9.5 H2(g)", "rev-vdW-DF2": 5.66, "r²SCAN+rVV10": 6.44, "optB88-vdW": 5.58, "RPBE": 9.73, "range": "4.15 eV, 61% of their mean size (0.86 eV without RPBE)", "signs": "agree"}, "in_rev-vdW-DF2": {"bonded": "C to 3 Co; N to 1 Co (×2); C to 1 Co; O to 1 Co", "bonds_to_the_slab_Å": {"C1–Co(s)": [2.07, 2.23, 2.26], "N4–Co(s)": [1.98], "C9–Co(s)": [2.02], "O13–Co(s)": [1.91], "N14–Co(s)": [2.16]}, "own_bonds_Å": {"C1–N4": 1.46, "N4–C5": 1.48, "N4–C9": 1.48, "C9–C11": 1.53, "C11–O13": 1.37, "C11–N14": 1.52, "N14–C15": 1.48, "N14–C19": 1.48}, "bader_charge_e": -0.98, "bader_charges_e": {"C1": -0.02, "N4": -0.96, "C5": 0.29, "C9": 0.1, "C11": 0.83, "O13": -1.07, "N14": -0.91, "C15": 0.28, "C19": 0.28}, "work_function_eV": {"clean": 5.21, "with_it": 3.63}, "d_band_centre_of_the_bonded_atoms_when_clean_eV": -1.39, "moment_of_the_cell_μB": {"clean": 106.89, "with_it": 105.21}, "largest_move_of_a_slab_atom_Å": 0.15, "wavenumbers_cm-1": "82 90 117 165 183 205 210 243 275 281 291 314 334 366 383 410 423 447 468 504 530 545 688 778 856 885 902 911 997 1011 1041 1053 1064 1090 1114 1132 1153 1168 1202 1215 1274 1280 1300 1322 1367 1381 1395 1412 1418 1421 1433 1445 1454 2653 2720 2870 2877 2885 2891 2900 2962 2974 2994 3005 3020 3046", "poses_and_their_eV_above_it_on_the_structures_mesh": [["C to 3 Co; N to 1 Co (×2); C to 1 Co; O to 1 Co", 0.0], ["C to 3 Co; N to 1 Co (×2); C to 1 Co; O to 1 Co", 0.03], ["C to 2 Co; N to 1 Co (×2); C to 1 Co; O to 1 Co", 0.21]], "structure_Å": "C1 0.00 0.00 1.68; H2 0.86 0.65 2.01; H3 -0.91 0.37 2.20; N4 0.25 -1.40 1.99; C5 -0.60 -1.95 3.07; H6 -0.26 -1.55 4.05; H7 -1.63 -1.63 2.89; H8 -0.54 -3.04 3.06; C9 1.70 -1.73 1.98; H10 2.23 -0.96 2.59; C11 1.95 -3.15 2.51; H12 1.80 -3.18 3.62; O13 1.13 -4.07 1.92; N14 3.40 -3.55 2.28; C15 3.61 -4.86 2.94; H16 4.62 -5.22 2.70; H17 2.86 -5.58 2.57; H18 3.50 -4.77 4.03; C19 4.33 -2.59 2.92; H20 5.35 -2.97 2.82; H21 4.28 -1.61 2.41; H22 4.08 -2.47 3.99; Co(s) -0.18 -1.58 0.07; Co(s) -1.40 0.58 0.04; Co(s) 1.05 0.65 0.02; Co(s) 2.30 -1.55 0.06; Co(s) 1.03 -3.79 0.04; Co(s) 3.58 -3.69 0.14"}, "run_times": ["a search for a fragment's poses with the learned potential PET-MAD (86 atoms): 1,006 s on 16 vCPUs (AMD EPYC).", "relaxations with a learned potential, and not DFT (86 atoms): 29 s on one shared H100.", "rev-vdW-DF2 relaxation of a slab, 5 runs (64 to 86 atoms): 82 to 239 s each on 16 vCPUs (AMD EPYC, Intel Xeon).", "rev-vdW-DF2 single point on a slab, with a search for lower electronic states, 3 runs (64 to 86 atoms): 138 to 294 s each on 16 vCPUs (AMD EPYC, Intel Xeon).", "r²SCAN+rVV10 single point on a slab, with a search for lower electronic states, 2 runs (64 to 86 atoms): 241 to 888 s each on 16 vCPUs (AMD EPYC, Intel Xeon).", "optB88-vdW single point on a slab, with a search for lower electronic states, 2 runs (64 to 86 atoms): 185 to 277 s each on 16 vCPUs (AMD EPYC, Intel Xeon).", "RPBE single point on a slab, with a search for lower electronic states, 2 runs (64 to 86 atoms): 124 to 430 s each on 16 vCPUs (AMD EPYC, Intel Xeon).", "rev-vdW-DF2 force constants of an adsorbate by finite differences in the DFT code, 4 runs (86 atoms): 906 to 2,008 s each on 16 vCPUs (AMD EPYC, Intel Xeon)."]}